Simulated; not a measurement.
{"formula": "PtCr2Te6", "space_group": "P-31m", "property": "magnetic moments under pressure", "method": {"name": "r²SCAN+rVV10, from cells of slightly less and more volume with the shape and atoms relaxed, at 0 K", "program": "dft", "known_error": "In our tests of r²SCAN on three strongly magnetic metals, the net moment's fall with pressure was within 12% of the measured one in two of them, but three times too small in YFe₂, and in 29 crystals whose d ln m/d ln V was 1 or more, another meta-GGA found no magnetic order in half, and typically differed by a factor of two in the rest."}, "notes": ["Its molecules, chains or layers are only weakly bound to one another, so the modulus, and any slope per GPa, is rough.", "The values leave out spin–orbit coupling.", "The remaining notes are on the crystal's structure and ground state.", "r²SCAN+rVV10 can give a metal moments that are too large, or that the real one lacks, and can choose the wrong order."], "structure": {"cell": {"a": 6.813, "c": 5.835}, "sites": [["Pt", "1a", 0, 0, 0], ["Cr", "2c", "1/3", "2/3", 0], ["Te", "6k", 0.3324, 0, 0.2516]], "relaxed_in": "r²SCAN+rVV10", "starting_structure": "a calculated one from the Alexandria database"}, "values": {"log_moment_slope_with_log_volume": 0.33, "hydrostatic_bulk_modulus_GPa": 34.9}, "ground_state": {"method": "r²SCAN+rVV10", "program": "dft", "energy_above_hull_meV_per_atom": 26, "magnetic_order": "antiferromagnetic"}, "notes_on_the_results": {"notes": ["With 2% less and more volume (steps of 0.02 in ln V), and the shape and atoms relaxed, in the same magnetic order, the pressure changes by +0.74 and −0.65 GPa, which is a bulk modulus of 34.9 GPa. Each 1% of volume changes a by 0.10% and c by 0.80%.", "The integral of the spin density's size, which is 0.89 μB per atom, changes by −0.58% when squeezed and by +0.72% when stretched, so d ln m/d ln V is 0.33."]}, "run_times": {"this_property": ["r²SCAN+rVV10 relaxation in a fixed cell, 7 runs (18 atoms, 320 k-points, spin-polarised): from 38 s (1 step) to 64 s (4 steps) on 16 vCPUs (AMD EPYC), summing to 5.8 min."]}}